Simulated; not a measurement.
{"formula": "YPd6Ge", "space_group": "P4/mmm", "property": "electric field gradients and quadrupole couplings", "method": {"name": "r²SCAN", "program": "our DFT code", "known_error": "In our tests on 74 crystals, 83 quadrupole couplings of various elements lay typically 10% from the measured ones, and within 25% four times in five, though small ones can be far off."}, "notes": ["The gradients are for atoms at rest. Vzz is the tensor's principal value of largest size. A coupling is the size of eQVzz/h, for the isotope's tabulated quadrupole moment Q (Stone, IAEA, INDC(NDS)-0833, 2021). A site's number counts its element's sites in the structure's order."], "caution": "Some of these results are doubtful; see the notes after them.", "values": {"sites": {"Y": {"Vzz_1e21_V_per_m2": 0.97, "asymmetry": 0.0}, "Pd1": {"Vzz_1e21_V_per_m2": -11.2, "asymmetry": 0.0, "isotope": "105Pd", "quadrupole_coupling_size_MHz": 179, "highest_NQR_line_MHz": 53.6}, "Pd2": {"Vzz_1e21_V_per_m2": -7.72, "asymmetry": 0.0, "isotope": "105Pd", "quadrupole_coupling_size_MHz": 123, "highest_NQR_line_MHz": 37.0}, "Pd3": {"Vzz_1e21_V_per_m2": -8.91, "asymmetry": 0.1, "isotope": "105Pd", "quadrupole_coupling_size_MHz": 142, "highest_NQR_line_MHz": 42.6}, "Ge": {"Vzz_1e21_V_per_m2": -1.68, "asymmetry": 0.0, "Vzz_axis": "along c", "isotope": "73Ge", "quadrupole_coupling_size_MHz": 7.98, "highest_NQR_line_MHz": 1.33}}}, "structure": {"cell": {"a": 4.049, "c": 7.806}, "sites": [["Y", "1a", 0, 0, 0], ["Pd", "1c", 0.5, 0.5, 0], ["Pd", "1d", 0.5, 0.5, 0.5], ["Pd", "4i", 0, 0.5, 0.2689], ["Ge", "1b", 0, 0, 0.5]], "relaxed_in": "r²SCAN", "starting_structure": "a calculated one from the Alexandria database"}, "ground_state": {"method": "r²SCAN", "program": "our DFT code", "energy_above_hull_meV_per_atom": 60, "magnetic_order": "none"}, "notes_on_the_results": {"notes": ["By Löwdin's projections, Ge's p orbital along the axis of Vzz holds 0.87 electrons, and the two across it 0.83 each on average. These counts move charge from anions to cations, so they compare only between sites with like neighbours, and to about 0.03 electron. In our tests an imbalance of under 0.2 electron followed the gradient poorly.", "The gradient at Pd1, Pd2 and Pd3 is what is left of large parts that cancel. In our repeats of gradients over 0.3 × 10²¹ V/m² that passed our other checks, our DFT code's and VASP's sizes differed by over a quarter at 3 of 36 sites of Pd and 12 of 55 of Pt.", "At Y, Pd1, Pd2 and Pd3, a coarser mesh of k-points may change the gradient by up to a quarter, or by 0.04 × 10²¹ V/m² where it is small."]}, "run_times": {"this_property": ["Our DFT code, r²SCAN single point with electric field gradients (8 atoms, 3,150 k-points): 16 s on 16 vCPUs (AMD EPYC).", "Our DFT code, r²SCAN single point with electric field gradients (8 atoms, 1,440 k-points): 29 s on 4 vCPUs (AMD EPYC).", "Our DFT code, r²SCAN single point (8 atoms, 720 k-points): 28 s on 4 vCPUs (AMD EPYC).", "Together these used 8.1 vCPU-minutes."]}}